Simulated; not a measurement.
{"formula": "ZnVSF5", "space_group": "P-1", "property": "effective masses", "method": {"name": "r²SCAN+U without spin–orbit coupling or phonons, as the bare bands' conductivity masses, averaged over each edge's carriers at 300 K", "program": "The DFT code and BoltzTraP2 26.3.1"}, "notes": ["A carrier's mass is the harmonic mean over directions.", "The distance to the next band is the least at one k-point, among the states within 0.1 eV of the edge.", "The moments are held in their order, which a real crystal may have lost at 300 K. Another order, even of nearly the same energy, can halve or double a heavy mass.", "Values are capped at 50 mₑ. A heavier mass is only rough, and the interpolation's noise can make it far too light.", "These masses can depend strongly on the U, and with the same U two codes differed by a quarter in one of our tests. Real carriers in such a crystal may hop as small polarons, which are left out.", "The remaining notes are on the crystal's structure and ground state.", "In our tests on five chlorides and bromides, the gap in r²SCAN with a U was up to 1.5 eV too narrow. We have tested no fluoride, whose gap may be several eV too narrow.", "r²SCAN+U can choose the wrong magnetic order, or give one to a crystal that really has none."], "caution": "Some of these results are doubtful; see the notes after them.", "structure": {"cell": {"a": 6.135, "b": 6.297, "c": 8.873, "alpha": 91.7, "beta": 103.85, "gamma": 108.62}, "sites": [["Zn", "2i", 0.1105, 0.5315, 0.2301], ["V", "1a", 0, 0, 0], ["V", "1e", 0.5, 0.5, 0], ["S", "2i", 0.1612, 0.5937, 0.4927], ["F", "2i", -0.0406, 0.8146, 0.8256], ["F", "2i", 0.2273, 0.5583, 0.8823], ["F", "2i", 0.1359, 0.8245, 0.1296], ["F", "2i", 0.305, 0.1757, -0.0154], ["F", "2i", 0.4155, 0.5606, 0.1859]], "relaxed_in": "r²SCAN+U (U = 1 eV on V)", "starting_structure": "a calculated one from the Alexandria database"}, "values": {"electron_mass_mₑ": 7.3, "electron_masses_by_direction_mₑ": {"along [110]": 2.5, "at 10° from [011]": "over 50", "at 14° from [1−11]": "over 50"}, "electron_density_of_states_mass_mₑ": 8.9, "effective_density_of_conduction_states_at_300_K_per_cm3": 6.7e+20, "distance_to_the_next_conduction_band_of_its_spin_eV": 0.17, "hole_mass_mₑ": 15, "hole_masses_by_direction_mₑ": {"along [110]": 5.2, "at 8° from the normal to the ab plane": "over 50", "at 8° from [1−10]": "over 50"}, "hole_density_of_states_mass_mₑ": 10, "effective_density_of_valence_states_at_300_K_per_cm3": 8.2e+20, "distance_to_the_next_valence_band_of_its_spin_eV": 0.04}, "ground_state": {"method": "r²SCAN+U", "program": "dft", "energy_above_hull_meV_per_atom": 133, "magnetic_order": "antiferromagnetic"}, "notes_on_the_results": {"notes": ["Electrons: 2.47 mₑ along [110], 270 at 10° from [011] and 13000 at 14° from [1−11], with a harmonic mean of 7.33. Their density-of-states mass, with all bands and valleys, is 8.95 mₑ. At the edge's own wavevector, the next band of its spin lies 0.28 eV higher. Among the states within 0.1 eV of the edge, that vertical distance falls to about 0.17 eV.", "Holes: 5.17 mₑ along [110], 170 at 8° from the normal to the ab plane and 600 at 8° from [1−10], with a harmonic mean of 14.9. Their density-of-states mass, with all bands and valleys, is 10.3 mₑ. At the edge's own wavevector, the next band of its spin lies 0.08 eV lower. Among the states within 0.1 eV of the edge, that vertical distance falls to about 0.04 eV.", "The gap of these bands, 0.47 eV, is well under HSE06's, 1.76, but HSE06 can overstate the gaps of such compounds, so either may be the nearer.", "The real crystal may be a metal, without these band edges.", "The magnetic cell is twice as large as the crystal's primitive cell. That folds the bands, so the next band can be the same one, brought from another wavevector.", "The remaining notes are on the crystal's structure and ground state.", "The crystal's relaxation moved far from the starting structure."], "on_the_method": {"known_error": "We have no test on magnets or on bands as narrow as its electrons' and holes', whose masses depend strongly on the functional and the U, and whose real carriers often hop as small polarons."}}, "run_times": {"this_property": ["r²SCAN+U single point with band energies, 4 runs (32 atoms, 96 k-points, spin-polarised): from 71 s (bands at 50 k-points) to 3.1 min (bands at 320 k-points) on 16 vCPUs (AMD EPYC), summing to 8.3 min.", "BoltzTraP2, band interpolation and Boltzmann transport (32 atoms, 12 bands, 140 irreducible k-points): 4 s on 4 vCPUs (AMD EPYC).", "Together these used 2.2 vCPU-hours."]}}